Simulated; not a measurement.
{"formula": "Ca3Ir2Si3", "space_group": "Cmcm", "property": "relaxed structure and formation energy", "method": {"name": "r²SCAN", "program": "dft", "known_error": "On alloys and other crystals with few anions or none in our tests, it missed measured formation enthalpies by 0.05 eV per atom and volumes by 1.5% on average. Its competing phases and elements may have used any of our builds. Put on one zero, their energies agreed within 0.13 meV per atom in nine of ten, but about one magnetic run in fifty ended in another state."}, "notes": ["A learned potential took the relaxation's first steps, and DFT finished it. No distortion of lower symmetry was looked for, except any that an order of spins or orbitals brings, so the crystal may be unstable against one.", "The values with spin–orbit coupling rest on a further run, with no atom moved. All the others leave it out.", "The hull is built from a list of measured and predicted phases of these elements, in the same method. Most of those were relaxed by a learned potential and then loosely by DFT, which in a few left the potential's cell as it was.", "In our tests the cohesive energies of 22 transition metals missed by 0.4 eV per atom on average, and a compound carries its elements' errors in proportion.", "The states at the Fermi level are averaged over about 0.1 eV.", "A label such as Ca1 counts that element's sites, in the structure's order.", "The formation energy is relative to fcc Ca, fcc Ir and diamond Si.", "Our list of phases has no other structure of this formula, so none was compared."], "values": {"formation_energy_eV_per_atom": -0.774, "energy_above_hull_meV_per_atom": 71, "cohesive_energy_eV_per_atom": 5.09, "band_gap_eV": 0.0, "states_at_fermi_level_per_eV_per_atom": 0.48, "unenhanced_sommerfeld_coefficient_mJ_per_K2_per_mol_of_atoms": 1.14, "density_g_per_cm3": 5.94, "volume_Å3_per_atom": 20.58, "magnetic_order": "none", "formation_energy_with_spin_orbit_eV_per_atom": -0.766, "band_gap_with_spin_orbit_eV": 0.0, "states_at_fermi_level_with_spin_orbit_per_eV_per_atom": 0.47, "dimensions_of_bonding": 3, "is_polar": false, "nearest_neighbours_Å": {"Ir–Si": 2.39, "Ca–Si": 3.0, "Ca–Ir": 3.07}, "neighbours": {"Ca1": "5 Si (2 at 3.00, 2 at 3.07 and 1 at 3.29 Å), 4 Ir at 3.09 Å and 4 Ca at 3.64 Å", "Ca2": "4 Ir (1 at 3.07, 2 at 3.16 and 1 at 3.49 Å), 7 Si at 3.10 to 3.43 Å and 3 Ca (1 at 3.46 and 2 at 3.64 Å)", "Ir": "4 Si (2 at 2.39, 1 at 2.42 and 1 at 2.45 Å) and 5 Ca (1 at 3.07, 2 at 3.09 and 2 at 3.16 Å)", "Si1": "2 Ir at 2.42 Å (118° apart) and 7 Ca (2 at 3.00, 4 at 3.13 and 1 at 3.29 Å)", "Si2": "3 Ir (2 at 2.39 and 1 at 2.45 Å), 2 Si at 3.02 Å and 6 Ca at 3.07 to 3.43 Å"}, "shortest_distances_of_other_pairs_Å": {"Ir–Ir": 3.77}, "lowest_mixture_of_other_formulas": [{"formula": "Ca3Ir4Si4", "space_group": "I-43m", "share_of_atoms": 0.688, "formation_energy_eV_per_atom": -0.969, "structure_is_from": "the Materials Project"}, {"formula": "Ca5Si3", "space_group": "I4/mcm", "share_of_atoms": 0.25, "formation_energy_eV_per_atom": -0.564, "structure_is_from": "the Materials Project"}, {"formula": "CaSi", "space_group": "Cmcm", "share_of_atoms": 0.062, "formation_energy_eV_per_atom": -0.609, "structure_is_from": "the Materials Project"}], "energy_above_that_mixture_meV_per_atom": 71}, "structure": {"cell": {"a": 4.21, "b": 10.872, "c": 14.387}, "sites": [["Ca", "4c", 0, 0.1333, 0.25], ["Ca", "8f", 0, 0.4329, 0.1092], ["Ir", "8f", 0, 0.2844, 0.6056], ["Si", "4c", 0, 0.8305, 0.25], ["Si", "8f", 0, 0.1638, 0.038]], "relaxed_in": "r²SCAN", "before_relaxation": {"source": "a calculated one from the Alexandria database", "space_group": "Cmcm", "cell": {"a": 4.231, "b": 10.841, "c": 14.456}, "sites": [["Ca", "4c", 0, 0.1323, 0.25], ["Ca", "8f", 0, 0.4314, 0.1094], ["Ir", "8f", 0, 0.2853, 0.6047], ["Si", "4c", 0, 0.8301, 0.25], ["Si", "8f", 0, 0.1582, 0.0376]]}}, "notes_on_the_results": {"notes": ["No lower state came from starting with parallel or opposed spins."]}, "run_times": {"relaxation_and_ground_state": ["The learned potential PET-MAD, first guess at the structure, which DFT may not use (16 atoms): 14 s on 4 vCPUs (AMD EPYC).", "r²SCAN single point, 2 runs (16 atoms): 19 s (120 k-points, light settings) and 25 s (40 k-points, spin-polarised) on 4 vCPUs (Intel Xeon).", "r²SCAN single point, 8 runs: from 8 s (16 atoms, 120 k-points, spin-polarised, light settings) to 33 s (32 atoms, 60 k-points, spin-polarised, light settings) on 16 vCPUs, summing to 2.0 min.", "r²SCAN relaxation (16 atoms, 180 k-points, 5 steps): 18 s on 16 vCPUs (AMD EPYC).", "r²SCAN single point with band energies (16 atoms, 180 k-points, bands at 150 k-points): 13 s on 16 vCPUs (AMD EPYC).", "r²SCAN single point with density of states (16 atoms, 54 k-points, 432-point k-mesh for the density of states): 11 s on 16 vCPUs (AMD EPYC).", "r²SCAN+SOC single point with density of states (16 atoms, 54 k-points, 432-point k-mesh for the density of states): 40 s on 16 vCPUs (AMD EPYC).", "Together these used 58 vCPU-minutes."]}}